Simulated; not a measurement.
{"formula": "CsNdS2", "space_group": "R-3m", "property": "effective masses", "method": {"name": "r²SCAN+rVV10 without spin–orbit coupling or phonons, as the bare bands' conductivity masses, averaged over each edge's carriers at 300 K", "program": "Our DFT code and BoltzTraP2 26.3.1", "known_error": "We have no test with 4f electrons in the core, and in our tests against HSE06 with spin–orbit coupling, r²SCAN's mean masses were 8% off for the electrons of 12 semiconductors and 13% off for the holes of nine, which were mostly too light."}, "notes": ["A carrier's mass is the harmonic mean over directions.", "The distance to the next band is the least at one k-point, among the states within 0.1 eV of the edge.", "Real 4f levels, which are left out, can lie within the gap, and then take the place of a band edge.", "Spin–orbit coupling splits a degenerate valence top, and can make the holes' density-of-states mass lighter.", "Coordinates of k are in the reciprocal axes of the conventional cell.", "The remaining notes are on the crystal's structure and ground state.", "Nd is calculated as trivalent, with its 4f electrons held in the core, so their moment and levels are left out. Its PAW file is pslibrary's, regenerated with an added f projector that was set by agreement with VASP.", "The gap in r²SCAN+rVV10 is usually too narrow, but the 4f levels that are left out, above all Pr's and Tb's, can really lie inside a wide gap, and make the real one narrower still."], "structure": {"cell": {"a": 4.206, "c": 24.178}, "sites": [["Cs", "3a", 0, 0, 0], ["Nd", "3b", 0, 0, 0.5], ["S", "6c", 0, 0, 0.2296]], "relaxed_in": "r²SCAN+rVV10", "starting_structure": "a calculated one from the Materials Project"}, "values": {"electron_mass_mₑ": 0.51, "electron_masses_by_direction_mₑ": {"in the ab plane": 0.47, "along c": 0.61}, "electron_density_of_states_mass_mₑ": 1.2, "effective_density_of_conduction_states_at_300_K_per_cm3": 3.4e+19, "conduction_bottom_at": "zone-boundary point k = (0, 0.5, 1)", "distance_to_the_next_conduction_band_eV": 2.29, "hole_mass_mₑ": 1.0, "hole_masses_by_direction_mₑ": {"in the ab plane": 0.75, "along c": 3.9}, "hole_density_of_states_mass_mₑ": 2.0, "effective_density_of_valence_states_at_300_K_per_cm3": 7.1e+19, "valence_top_at": "Γ", "distance_to_the_next_valence_band_eV": 0.0}, "ground_state": {"method": "r²SCAN+rVV10", "program": "our DFT code", "energy_above_hull_meV_per_atom": 0, "magnetic_order_without_4f_moments": "none"}, "notes_on_the_results": {"notes": ["Two bands meet at the valence top."]}, "run_times": {"this_property": ["Our DFT code, r²SCAN+rVV10 single point with band energies, 4 runs (4 atoms, 100 k-points): from 6 s (bands at 50 k-points) to 13 s (bands at 254 k-points) on 4 vCPUs (AMD EPYC), summing to 43 s.", "Our DFT code, r²SCAN+rVV10 single point with band energies, 2 runs (4 atoms, 100 k-points, bands at 320 k-points): 6 to 7 s each on 16 vCPUs (AMD EPYC).", "BoltzTraP2, band interpolation and Boltzmann transport (4 atoms, 4 bands, 756 irreducible k-points): 36 s on 4 vCPUs (AMD EPYC).", "Together these used 8.7 vCPU-minutes."]}}